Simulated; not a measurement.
{"formula": "Ba2RhPt3Sb4", "space_group": "P-4m2", "property": "optical response and colour of a metal", "method": {"name": "r²SCAN", "program": "dft", "known_error": "In our tests on 21 metals, its reflectance near 633 nm missed the measured one by 4 percentage points in the median, but by 19 to 28 in copper, TiN and AuAl₂, and in an earlier test by 38 in VN."}, "notes": ["The spectrum is that of independent particles, without local fields or spin–orbit coupling. The free electrons' damping isn't calculated, but taken as 0.1 eV. The transitions between bands are smeared by 0.1 eV, and their lifetimes, which would smooth peaks and dips, are left out.", "A reflectance is a flat surface's at normal incidence, and the colour is that of its mirror reflection in daylight. They and ε are means over polarisations. The film is free-standing and has that mean ε, and the sunlight is AM1.5G. The sphere is far smaller than the wavelength, and a value for a range is a mean over photon energy.", "The lowest plasmon is taken as the first energy at which ε₁ rises through zero with an ε₂ under 2, or under 5 if that zero is sharp. The strongest peak of energy loss can lie far higher. Over 8 eV ε₁ often grazes zero, so the plasmon can be many eV wide, and another zero could have counted. Its energy hasn't been tested against measurement."], "structure": {"cell": {"a": 4.775, "c": 10.576}, "sites": [["Ba", "2g", 0, 0.5, 0.2467], ["Rh", "1a", 0, 0, 0], ["Pt", "1b", 0.5, 0.5, 0], ["Pt", "2g", 0, 0.5, 0.6208], ["Sb", "1c", 0.5, 0.5, 0.5], ["Sb", "1d", 0, 0, 0.5], ["Sb", "2g", 0, 0.5, 0.8805]], "relaxed_in": "r²SCAN", "starting_structure": "a calculated one from the Alexandria database"}, "values": {"unscreened_plasma_energy_of_free_electrons_eV": 4.06, "least_unscreened_plasma_energy_over_polarisations_eV": 1.96, "polarisation_of_plasmon_and_onset": "across c", "lowest_plasmon_eV": 12.47, "interband_onset_eV": null, "reflectance_percent": {"450 nm": 37, "550 nm": 45, "633 nm": 46, "650 nm": 48}, "permittivity_at_633_nm": {"ε1": -1.3, "ε2": 11}, "interband_ε2": {"0.5 eV": 34, "0.75 eV": 27, "1 eV": 27, "1.25 eV": 25, "1.5 eV": 18, "2 eV": 11, "3 eV": 8.0, "5 eV": 8.3}, "plasmonic_quality_−ε1/ε2_at_633_nm": 0.12, "colour_CIELAB": {"L*": 72, "a*": -2, "b*": 8, "C*": 8}, "sunlight_absorbed_by_an_opaque_piece_percent": 46, "daylight_through_a_10_nm_film_percent": 38, "width_of_hyperbolic_range_eV": 0.0, "absorption_of_a_small_sphere_in_water_um2_per_um3": {"400 to 700 nm": 23, "700 to 1350 nm": 7.3}, "mean_interband_ε2_from_800_to_2500_nm": 26}, "ground_state": {"method": "r²SCAN", "program": "dft", "energy_above_hull_meV_per_atom": 19, "magnetic_order": "none"}, "notes_on_the_results": {"notes": ["The free electrons' plasma energy is 4.06 eV (4.8 across c and 2.0 along c). The plasmon is given for light polarised across c, where the crystal conducts best. That polarisation's ε₁ first rises through zero at 2.87 eV, but with an ε₂ of 8.5 that is too damped to count as a plasmon. The lowest zero that is sharp, or has little loss, is the plasmon at 12.47 eV.", "Up to 8 eV, the mean ε₂ of the transitions between bands has a local peak of 8.8 at 5.2 eV. For light polarised across c, the ε₂ of the transitions between bands is already over 1 at 0.3 eV, the lowest energy that is looked at, so no onset is given. A clear window, in which it stays under 1 just above the plasmon, is looked for only where the plasmon lies under 5 eV.", "At 633 nm, depending on the polarisation, it reflects 47% across c and 42% along c, a contrast of 5 points.", "The absorption of a small sphere of it in water has no strong, clear peak between 0.5 and 5 eV. The sphere's plasmon needs ε₁ near −3.5 and a small ε₂.", "From 6.30 eV to 7.21 eV, ε₁ is negative for one polarisation and positive for another, and that is the widest of several such stretches. But to count as hyperbolic it has to be larger in size than ε₂ in both, and no such range is 0.05 eV wide. Within that stretch it comes nearest at 6.52 eV, where ε is −1.0 + 6.3i across c and 0.84 + 5.7i along c."]}, "run_times": {"this_property": ["r²SCAN single point with independent-particle optics (10 atoms, 256 k-points, 128-point k-mesh for the optics, 176 bands, k·p interpolation between the k-points): 2.4 min on 4 vCPUs (AMD EPYC)."]}}